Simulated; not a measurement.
{"material": "amorphous SiO₂/largely crystalline HfO₂ with an oxide layer of 50% Nb and 50% Zr", "family": "dipole layers between amorphous silica and largely crystalline hafnia", "design": {"dopant": "Nb", "codopant": "Zr", "share": 50}, "added_cations_1e14_per_cm2": {"Nb": 3.63, "Zr": 3.63}, "method": "Learned potentials made this structure. NEP89 quenched the two films, and PET-MAD relaxed them, and then, with every mass set to 25 u, melted the middle of the stack at 5000 K, held it at 3200 K for 4.5 ps, cooled it to 1400 K in 9 ps and then to 100 K, and relaxed it. r²SCAN at 500 eV (PAW, Γ point, dipole correction) then relaxed it for up to 12 steps, towards 0.12 eV/Å. Atoms tagged 0 stayed where the potentials put them, and those tagged 2 moved as one body. The undoped stacks' and crystalline oxides' values were calculated beforehand in the DFT code, with the same PAW files. A threshold shift is the vacuum step of a blank, which is the same stack with a layer of HfO₂, less this stack's.", "check_against_measurements": "This method missed its check: for six elements, differences between mean shifts were 0.32 V off, where 0.25 was allowed and predicting no change gives 0.44. That supports a large change's direction, and not its size. The other quantities are unchecked. No measured shift was compared for Nb. No measured shift was compared for Zr.", "limits": "There is no silicon channel, gate metal or fixed charge, and the layer was put at the interface by hand. The potentials have no explicit long-range electrostatics. PET-MAD's energies favour large dipoles more than r²SCAN's do, so it probably exaggerates differences between layers. The slab's free faces can set its gap. The melt's height is fixed by an assumed volume for each oxide, which the added thickness mostly repeats.", "note": "This is one small glass. Its step scatters from glass to glass by 0.6 to 1.2 V, depending on the layer, so only the mean of many is a prediction. A state's shares are as the DFT code divides it among the atoms, and another division would give other shares.", "zero_of_the_shifts": "The blank only adds HfO₂ to HfO₂, which should shift nothing, yet its vacuum step lies 0.26 ± 0.05 V from that of the stack with no layer, for an unknown cause. So the zero of these shifts is unsure by about that much, and those from the blank were mostly more negative than the measured ones. This layer's mean shift is negative from the blank and positive from the stack with no layer, so the calculation doesn't show which way it moves a threshold.", "threshold_shift_of_all_cells_V": {"mean": -0.132, "standard_error": 0.067, "cells": 126, "mean_from_the_stack_with_no_layer": 0.133}, "r2SCAN": {"vacuum_step_hafnia_less_silica_eV": -1.615, "slab_gap_eV": 3.413, "highest_filled_state_shares": {"Si": 0.0, "O": 0.94, "Hf": 0.06, "Zr": 0.0, "Nb": 0.0}, "lowest_empty_state_shares": {"Si": 0.0, "O": 0.36, "Hf": 0.25, "Zr": 0.01, "Nb": 0.39}, "threshold_shift_V": 0.454, "largest_force_left_eV_per_angstrom": 0.045, "dopants": {"Nb": {"effective_coordination_number": 4.85, "oxygen_bond_angstrom": 1.925, "share_of_its_oxygens_on_Si": 0.05, "share_of_its_oxygens_on_Hf": 0.85}, "Zr": {"effective_coordination_number": 4.77, "oxygen_bond_angstrom": 2.062, "share_of_its_oxygens_on_Si": 0.15, "share_of_its_oxygens_on_Hf": 0.75}}, "Si_O_Si_bridges": 47, "oxygens_on_one_Si": 3, "O_O_bonds": 0}, "structure_from_the_learned_potentials": {"cell_angstrom": [10.5, 10.5, 30.0], "elements": "Si Si O O Si O Si O Si Si O O O O O O Si O O Si O O Si O O O O O Si O O O O Si O O Si Si O O Si O Si Si O O Si Si O O O O O O Si O O O O O O O Si O O Si O Si Si O O Si O O O O O O Hf O Hf O O O Hf O O O O O O O Hf O O Hf O O O Hf O Hf Hf Hf Hf O Hf O Hf Hf O Hf O O O O O Hf O O Hf Hf O O Hf Hf O O O O O O O O O Hf Hf O O O Hf O Hf Hf Zr O O O O Nb O O O Zr O O Nb Nb O O Zr O O Nb O O O O O Zr", "tags": "01010000111000011101111001001111111001100001110001010110001110011110111022211112211121111122122211112122122121122121211221212111121112221121111211111111111111111111111111", "positions_angstrom": [[4.026, 0.804, 6.3], [8.141, 3.536, 12.083], [7.85, 9.579, 5.454], [8.127, 6.322, 10.009], [6.425, 9.243, 6.212], [7.815, 1.216, 8.668], [9.622, 6.257, 6.13], [5.628, 2.714, 8.948], [4.837, 7.874, 10.993], [2.772, 2.632, 10.648], [1.813, 5.413, 11.581], [0.784, 2.546, 5.61], [5.471, 4.987, 5.661], [0.204, 5.222, 5.429], [9.85, 6.064, 7.748], [5.974, 7.721, 9.84], [6.872, 2.015, 9.7], [1.823, 10.174, 9.945], [6.724, 6.075, 7.722], [6.674, 6.36, 9.309], [0.004, 4.332, 9.868], [3.67, 3.913, 10.344], [0.403, 4.534, 11.451], [9.876, 7.841, 5.783], [8.093, 5.905, 5.62], [4.441, 9.464, 11.117], [2.8, 4.302, 5.549], [1.184, 4.244, 7.622], [8.516, 6.334, 11.592], [6.187, 0.878, 10.621], [1.35, 6.497, 9.268], [2.243, 2.09, 9.236], [7.365, 2.502, 13.066], [4.794, 4.083, 9.213], [5.793, 5.139, 9.869], [3.598, 0.368, 7.834], [8.024, 10.09, 8.578], [2.051, 6.757, 10.72], [5.258, 7.339, 12.441], [4.524, 2.376, 6.144], [1.084, 0.961, 5.913], [5.212, 10.276, 5.828], [9.383, 9.387, 6.024], [8.697, 9.385, 11.596], [9.792, 3.449, 12.294], [3.697, 1.501, 11.341], [1.238, 4.073, 6.01], [2.177, 0.593, 8.623], [4.113, 4.438, 7.801], [5.438, 0.569, 13.025], [6.049, 7.687, 5.813], [3.604, 7.023, 10.4], [2.629, 0.649, 5.432], [8.209, 9.505, 10.06], [6.995, 0.942, 13.4], [6.734, 9.429, 7.814], [9.28, 9.691, 7.629], [1.032, 0.646, 7.5], [7.762, 3.034, 10.578], [1.516, 3.003, 11.625], [1.601, 8.102, 11.537], [10.432, 10.447, 5.331], [4.257, 4.004, 6.244], [7.964, 10.415, 12.615], [7.675, 5.09, 12.293], [1.34, 9.693, 11.471], [10.232, 9.888, 11.595], [0.467, 5.274, 8.642], [4.904, 0.455, 11.482], [8.377, 7.875, 12.12], [8.211, 6.295, 16.932], [6.55, 6.152, 6.127], [5.407, 9.642, 23.857], [7.872, 8.223, 22.514], [2.857, 9.766, 23.97], [5.04, 3.465, 15.874], [0.158, 1.015, 21.945], [9.027, 2.498, 20.202], [3.144, 4.053, 15.256], [10.38, 9.793, 24.013], [9.708, 1.219, 23.66], [2.219, 10.233, 16.208], [0.109, 8.018, 21.943], [3.806, 10.21, 19.6], [9.475, 4.556, 23.527], [0.393, 6.221, 16.257], [7.209, 0.788, 14.992], [6.267, 3.03, 19.809], [6.382, 10.06, 20.289], [0.132, 4.69, 21.896], [2.968, 6.423, 23.898], [7.896, 4.371, 22.343], [5.209, 1.397, 19.846], [0.472, 2.882, 23.807], [8.341, 6.248, 23.988], [6.628, 9.827, 22.287], [1.117, 2.975, 20.21], [1.213, 9.678, 20.183], [5.285, 4.79, 21.913], [2.515, 2.833, 18.632], [5.436, 1.167, 22.051], [4.834, 8.448, 19.714], [4.112, 8.105, 23.408], [1.801, 2.878, 22.281], [9.018, 0.418, 15.92], [2.624, 8.132, 21.994], [1.513, 9.829, 22.364], [6.136, 6.036, 15.049], [4.163, 0.919, 23.661], [10.261, 1.004, 19.784], [6.609, 6.17, 20.419], [9.534, 7.898, 23.565], [0.281, 6.308, 23.869], [3.439, 4.629, 18.557], [2.702, 4.67, 22.053], [4.092, 6.607, 19.727], [5.689, 1.609, 24.669], [5.058, 4.611, 19.876], [8.008, 9.254, 16.663], [8.559, 2.828, 24.369], [6.838, 6.197, 22.471], [9.926, 4.177, 19.971], [7.947, 0.738, 22.939], [10.152, 9.356, 15.386], [4.231, 4.806, 23.562], [7.769, 9.838, 18.637], [8.972, 8.054, 18.55], [9.122, 9.881, 20.204], [3.302, 5.961, 16.175], [3.388, 2.883, 23.732], [1.322, 6.474, 19.995], [6.331, 5.148, 18.114], [7.296, 2.701, 16.678], [5.46, 6.635, 23.845], [2.642, 1.014, 22.14], [1.595, 6.333, 22.3], [7.01, 4.707, 16.172], [3.613, 8.292, 17.956], [5.92, 4.162, 24.349], [3.764, 2.804, 20.32], [2.286, 9.848, 18.238], [5.274, 8.211, 21.73], [0.01, 7.995, 19.854], [6.749, 2.676, 23.429], [0.973, 2.182, 13.542], [3.613, 8.66, 14.353], [0.928, 8.266, 17.959], [2.756, 2.008, 14.425], [6.474, 8.109, 18.595], [3.16, 10.402, 14.669], [1.818, 3.576, 16.832], [10.075, 4.105, 17.987], [9.106, 6.078, 19.91], [4.525, 6.737, 14.21], [1.103, 4.032, 14.465], [1.869, 0.054, 12.821], [0.026, 4.421, 16.13], [5.696, 1.748, 16.576], [4.72, 0.475, 15.531], [9.244, 0.668, 17.937], [9.681, 7.917, 16.588], [8.867, 4.345, 15.341], [1.352, 1.131, 18.44], [7.566, 6.515, 18.776], [6.307, 0.673, 18.084], [4.179, 1.881, 17.916], [10.031, 5.92, 11.83], [10.165, 1.667, 14.87], [3.69, 5.076, 13.689], [2.737, 6.478, 18.086]]}, "structure_after_r2SCAN": {"cell_angstrom": [10.5, 10.5, 30.0], "elements": "Si Si O O Si O Si O Si Si O O O O O O Si O O Si O O Si O O O O O Si O O O O Si O O Si Si O O Si O Si Si O O Si Si O O O O O O Si O O O O O O O Si O O Si O Si Si O O Si O O O O O O Hf O Hf O O O Hf O O O O O O O Hf O O Hf O O O Hf O Hf Hf Hf Hf O Hf O Hf Hf O Hf O O O O O Hf O O Hf Hf O O Hf Hf O O O O O O O O O Hf Hf O O O Hf O Hf Hf Zr O O O O Nb O O O Zr O O Nb Nb O O Zr O O Nb O O O O O Zr", "tags": "01010000111000011101111001001111111001100001110001010110001110011110111022211112211121111122122211112122122121122121211221212111121112221121111211111111111111111111111111", "positions_angstrom": [[4.026, 0.804, 6.3], [8.124, 3.471, 12.092], [7.85, 9.579, 5.454], [8.134, 6.261, 10.022], [6.425, 9.243, 6.212], [7.815, 1.216, 8.668], [9.622, 6.257, 6.13], [5.628, 2.714, 8.948], [4.845, 7.805, 11.005], [2.775, 2.606, 10.645], [1.797, 5.362, 11.573], [0.784, 2.546, 5.61], [5.471, 4.987, 5.661], [0.204, 5.222, 5.429], [9.85, 6.064, 7.748], [5.985, 7.693, 9.854], [6.846, 1.983, 9.692], [1.829, 10.126, 9.909], [6.724, 6.075, 7.722], [6.684, 6.335, 9.311], [-0.002, 4.326, 9.867], [3.674, 3.884, 10.349], [0.393, 4.461, 11.46], [9.876, 7.841, 5.783], [8.093, 5.905, 5.62], [4.435, 9.391, 11.155], [2.8, 4.302, 5.549], [1.184, 4.244, 7.622], [8.513, 6.264, 11.606], [6.148, 0.812, 10.557], [1.374, 6.474, 9.246], [2.222, 2.081, 9.24], [7.355, 2.433, 13.083], [4.791, 4.075, 9.212], [5.786, 5.129, 9.873], [3.598, 0.368, 7.834], [8.024, 10.09, 8.578], [2.055, 6.692, 10.704], [5.26, 7.203, 12.429], [4.524, 2.376, 6.144], [1.084, 0.961, 5.913], [5.212, 10.276, 5.828], [9.383, 9.387, 6.024], [8.693, 9.323, 11.56], [9.769, 3.344, 12.25], [3.67, 1.442, 11.318], [1.238, 4.073, 6.01], [2.177, 0.593, 8.623], [4.113, 4.438, 7.801], [5.436, 0.542, 12.972], [6.049, 7.687, 5.813], [3.602, 6.977, 10.405], [2.629, 0.649, 5.432], [8.188, 9.457, 10.041], [6.985, 0.867, 13.356], [6.734, 9.429, 7.814], [9.28, 9.691, 7.629], [1.032, 0.646, 7.5], [7.72, 2.982, 10.598], [1.508, 2.948, 11.619], [1.546, 8.024, 11.49], [10.432, 10.447, 5.331], [4.257, 4.004, 6.244], [7.976, 10.36, 12.582], [7.662, 5.024, 12.305], [1.317, 9.606, 11.395], [10.219, 9.856, 11.539], [0.467, 5.274, 8.642], [4.884, 0.401, 11.446], [8.4, 7.82, 12.113], [8.124, 5.959, 16.769], [6.55, 6.152, 6.127], [5.32, 9.24, 23.7], [7.785, 7.821, 22.357], [2.77, 9.364, 23.813], [5.011, 3.126, 15.713], [0.076, 0.632, 21.793], [8.964, 2.134, 20.05], [3.107, 3.765, 15.142], [10.293, 9.391, 23.856], [9.621, 0.817, 23.503], [2.16, 9.935, 16.141], [0.013, 7.601, 21.781], [3.749, 9.825, 19.463], [9.388, 4.154, 23.37], [0.3, 5.871, 16.093], [7.172, 0.614, 14.939], [6.191, 2.644, 19.647], [6.315, 9.654, 20.132], [0.044, 4.301, 21.747], [2.881, 6.021, 23.74], [7.809, 3.969, 22.186], [5.132, 1.012, 19.705], [0.385, 2.48, 23.649], [8.254, 5.846, 23.831], [6.541, 9.425, 22.13], [1.044, 2.627, 20.049], [1.135, 9.276, 20.05], [5.212, 4.387, 21.759], [2.452, 2.462, 18.474], [5.349, 0.765, 21.894], [4.776, 8.057, 19.555], [4.024, 7.703, 23.251], [1.714, 2.476, 22.124], [9.004, 0.104, 15.796], [2.537, 7.73, 21.837], [1.426, 9.427, 22.206], [6.033, 5.752, 14.967], [4.076, 0.517, 23.504], [10.192, 0.635, 19.638], [6.515, 5.832, 20.265], [9.446, 7.496, 23.408], [0.194, 5.906, 23.712], [3.429, 4.239, 18.375], [2.615, 4.268, 21.896], [3.999, 6.221, 19.589], [5.602, 1.207, 24.512], [5.003, 4.23, 19.721], [7.956, 8.951, 16.482], [8.472, 2.426, 24.212], [6.75, 5.795, 22.313], [9.855, 3.818, 19.815], [7.86, 0.336, 22.782], [10.137, 9.056, 15.254], [4.144, 4.404, 23.405], [7.698, 9.477, 18.468], [8.897, 7.688, 18.358], [9.053, 9.499, 20.032], [3.242, 5.652, 16.045], [3.3, 2.481, 23.574], [1.218, 6.047, 19.817], [6.272, 4.798, 17.974], [7.231, 2.42, 16.685], [5.373, 6.233, 23.687], [2.554, 0.612, 21.982], [1.508, 5.931, 22.142], [6.936, 4.381, 16.022], [3.532, 7.907, 17.836], [5.832, 3.76, 24.191], [3.683, 2.419, 20.172], [2.211, 9.456, 18.125], [5.176, 7.829, 21.577], [-0.086, 7.593, 19.684], [6.662, 2.274, 23.272], [0.945, 1.924, 13.434], [3.456, 8.377, 14.222], [0.844, 7.891, 17.812], [2.706, 1.732, 14.376], [6.402, 7.747, 18.404], [3.112, 10.128, 14.608], [1.741, 3.27, 16.718], [9.978, 3.785, 17.836], [9.021, 5.736, 19.778], [4.439, 6.467, 14.121], [1.087, 3.772, 14.345], [1.86, -0.079, 12.743], [-0.06, 4.066, 15.974], [5.674, 1.437, 16.468], [4.699, 0.108, 15.43], [9.194, 0.328, 17.792], [9.626, 7.569, 16.396], [8.781, 4.008, 15.173], [1.305, 0.753, 18.338], [7.5, 6.165, 18.612], [6.256, 0.319, 17.956], [4.119, 1.524, 17.766], [10.016, 5.83, 11.893], [10.124, 1.435, 14.781], [3.686, 4.768, 13.578], [2.664, 6.086, 17.974]]}, "run_times": ["melt and quench of 2 cells with the learned potential PET-MAD, 64 runs (170 atoms): 2,002 to 7,638 s each on 4 vCPUs (AMD EPYC, Intel Xeon).", "r²SCAN relaxation, 128 runs (170 atoms): 120 to 1,322 s each on 16 vCPUs (AMD EPYC, Intel Xeon).", "HSE06 single point, 4 runs (170 atoms): 693 to 792 s each on 16 vCPUs (AMD EPYC)."]}